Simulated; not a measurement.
{"formula": "CsLiMgPo2", "space_group": "I-4m2", "property": "spin–orbit splittings at the band edges", "method": {"name": "r²SCAN with spin–orbit coupling", "program": "dft", "known_error": "In our tests on 11 semiconductors with no atom heavier than tellurium, r²SCAN's split-off energies were typically 5% under the measured ones (in Carrier and Wei, arXiv:cond-mat/0403409), while its gaps are usually too narrow, and its spin splittings have had only one test against measurement (Sakano et al., arXiv:1205.3005)."}, "notes": ["The bands, and so the gap, were made self-consistent with spin–orbit coupling, with no atom moved.", "Coordinates of k are in the reciprocal axes of the conventional cell.", "The remaining notes are on the crystal's structure and ground state.", "Nearly all the compounds of Po from which the hull is built are copies of like elements' compounds, so a missing competing phase is likelier than usual.", "Without spin–orbit coupling, the gap in r²SCAN+rVV10 of a compound of Pb, Bi or Po can be far wider than the real one, as it is in PbTe and Bi₂Te₃.", "With spin–orbit coupling a gap in r²SCAN+rVV10 is usually too narrow, so it needn't be nearer the real one than the gap without."], "structure": {"cell": {"a": 4.718, "c": 15.833}, "sites": [["Cs", "2a", 0, 0, 0], ["Li", "2c", 0, 0.5, 0.25], ["Mg", "2d", 0, 0.5, 0.75], ["Po", "4e", 0, 0, 0.3566]], "relaxed_in": "r²SCAN+rVV10", "starting_structure": "a guess, made by putting other elements into another crystal's structure, with its cell estimated from like compounds, by learned potentials and a fit to DFT's volumes"}, "values": {"r²SCAN_gap_without_the_coupling_eV": 2.19, "r²SCAN_gap_with_the_coupling_eV": 1.54, "valence_top_at": "near k = (0.02, 0.02, 0)", "conduction_bottom_at": "Γ", "valence_spin_splitting_meV": 15, "valence_spin_splitting_coefficient_α_eV_Å": 0.23, "conduction_spin_splitting_meV": 2, "conduction_spin_splitting_coefficient_α_eV_Å": 0.21}, "ground_state": {"method": "r²SCAN+rVV10", "program": "dft", "energy_above_hull_meV_per_atom": 0, "magnetic_order": "none"}, "notes_on_the_results": {"notes": ["Without the coupling, neither edge is a threefold level that lies clear of the other bands, so no split-off energy is given.", "Spins at the valence edge: the band's two branches lie 15 meV apart. The edge lies 0.029 Å⁻¹ from Γ, where time reversal makes them meet, and 2.4 meV higher than the band there. Near Γ they part by 2αk, with a linear coefficient α of 0.23 eV Å across [0 0 1] and next to nothing along it. The spins turn the opposite way to k as k goes round the point, in Dresselhaus's pattern. Their component along any one axis makes up at most 50% of their squared length, with each direction of k weighted by its splitting squared. Rashba's pattern makes up 0% of the spins' squared length, with the same weights.", "Spins at the conduction edge: the band's two branches lie 2.0 meV apart. The edge lies 0.005 Å⁻¹ from Γ, where time reversal makes them meet, and under 1 meV lower than the band there. Near Γ they part by 2αk, with a linear coefficient α of 0.21 eV Å across [0 0 1] and next to nothing along it. The spins turn the opposite way to k as k goes round the point, in Dresselhaus's pattern. Their component along any one axis makes up at most 50% of their squared length, with each direction of k weighted by its splitting squared. Rashba's pattern makes up 0% of the spins' squared length, with the same weights."]}, "run_times": {"this_property": ["r²SCAN single point, 2 runs (5 atoms): 5 s (75 k-points) and 9 s (243 k-points) on 4 vCPUs (Intel Xeon).", "r²SCAN single point with band energies, 2 runs (5 atoms, 75 k-points): 7 s (bands at 10 k-points) and 14 s (bands at 39 k-points) on 4 vCPUs (Intel Xeon).", "r²SCAN+SOC single point with band energies (5 atoms, 75 k-points, with a search for the band edges over many further k-points): 66 s on 16 vCPUs (Intel Xeon).", "Together these used 20 vCPU-minutes."]}}